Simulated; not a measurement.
{"formula": "LaPO4", "space_group": "P2_1/c", "property": "the electronic and static permittivities, Born charges and optical vibrations at Γ", "method": {"name": "the dielectric response, starting from the crystal as relaxed in PBE", "program": "our DFT code", "run_in": "PBE", "as_run": ["Our DFT code calculated the response to a field and the vibrations at Γ by perturbation theory in PBE, for the relaxed crystal."], "by_quantity": ["birefringence: PBE, of the electrons alone, at long wavelengths; in size", "refractive index: PBE, of the electrons alone, at long wavelengths"], "in_general": "Perturbation theory gives the electronic permittivity and, except in most magnets, the Born charges. Where it can't take the ground state's functional, another stands in. Harmonic vibrations give the ions' part. Against measurements, r²SCAN's electronic permittivity was typically 5% off (HSE06's 2%), at worst 31% high or 66% low, and the top frequency 3%. Across 120 crystals, r²SCAN's static permittivity was typically 4% off below 20, and 21% above. Our DFT code gives the electrons' response and force constants. A repeat uses VASP. Our own scripts take slopes where runs give only forces or Berry phases, impose symmetry and sum rules, find the modes, and apply Gonze and Lee's formulas."}, "notes": ["Our DFT code calculated the response to a field and the vibrations at Γ by perturbation theory in PBE, for the relaxed crystal."], "values": {"electronic_permittivity": 3.55, "static_permittivity": 13.7, "refractive_index": 1.883, "birefringence": 0.07, "lowest_optical_vibration_at_Γ_in_cm⁻¹": 81, "highest_vibration_at_Γ_without_the_longitudinal_shift_in_cm⁻¹": 1038, "highest_vibration_at_Γ_with_the_longitudinal_shift_in_cm⁻¹": 1113}, "structure": {"cell": {"a": 6.543, "b": 7.161, "c": 8.337, "beta": 125.89}, "sites": [["La", "4e", 0.187, 0.1589, 0.2854], ["P", "4e", 0.3061, 0.6618, 0.1957], ["O", "4e", 0.1159, 0.6711, 0.6188], ["O", "4e", 0.1913, 0.5064, 0.2505], ["O", "4e", 0.3332, 0.6034, 0.0292], ["O", "4e", 0.4211, 0.2129, 0.1291]], "relaxed_in": "PBE", "starting_structure": "a measured one from the Crystallography Open Database"}, "notes_on_the_results": {"notes": ["Electronic permittivity ε∞, with the ions held: 3.46 along b, and from 3.46 to 3.72 in the plane of a and c, with a mean of 3.55. Well below the gap and above the vibrations, the mean gives a refractive index of 1.883, and the birefringence is 0.070.", "Born charges in e, as means over directions: La +4.29, P +3.58 (principal values +3.22, +3.34 and +4.19), O1 −1.98 (principal values −2.63, −1.76 and −1.55), O2 −1.98 (principal values −2.95, −1.98 and −1.02), O3 −1.97 (principal values −2.83, −1.89 and −1.20), O4 −1.94 (principal values −2.83, −2.00 and −0.99).", "Static permittivity, with the ions free and the cell held: 12.9 along b, and from 13.4 to 14.7 in the plane of a and c, with a mean of 13.7. Of the 10.1 that the ions add to the mean, 1.71 comes from the vibration at 185 cm⁻¹ (kinetic energy 52% O and 43% La), 1.52 from that at 142 cm⁻¹ (66% O, 22% La and 12% P) and 1.32 from that at 159 cm⁻¹ (73% O and 19% La). The lowest vibration that adds 0.1 or more is at 85 cm⁻¹ (82% La and 14% O), and adds 0.19. The polar vibrations' mean frequency, weighted by what each adds and taken over inverse squares, is 162 cm⁻¹.", "Optical vibrations at Γ, without the longitudinal shift, run from 81 to 1038 cm⁻¹, and number 69. The lowest one's kinetic energy is 83% La and 12% O, and the highest one's 57% O and 43% P. With the field that a long polar wave brings, the highest frequency in any direction is 1113 cm⁻¹."]}, "run_times": {"this_calculation": ["Our DFT code, PBE DFPT Γ-point phonons, permittivity and Born charges with their ground state (24 atoms, 36 k-points): 12 min on 16 vCPUs (Intel Xeon)."]}}